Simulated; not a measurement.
{"formula": "ScCu2Au8", "space_group": "C2/m", "property": "relaxed structure and formation energy", "method": {"name": "r²SCAN", "program": "our DFT code", "known_error": "On alloys and other crystals with few anions or none in our tests, it missed measured formation enthalpies by 0.05 eV per atom and volumes by 1.5% on average. Its competing phases and elements may have used any of our builds. Put on one zero, their energies agreed within 0.13 meV per atom in nine of ten, but about one magnetic run in fifty ended in another state."}, "notes": ["A learned potential took the relaxation's first steps, and DFT finished it. No distortion of lower symmetry was looked for, except any that an order of spins or orbitals brings, so the crystal may be unstable against one.", "The values with spin–orbit coupling rest on a further run, with no atom moved. All the others leave it out. In our tests on six compounds, our DFT code and VASP differed by 0.01 eV per atom on average in the coupling's effect on the formation energy.", "The hull is built from a list of measured and predicted phases of these elements, in the same method. Most of those were relaxed by a learned potential and then loosely by DFT, which in a few left the potential's cell as it was.", "In our tests the cohesive energies of 22 transition metals missed by 0.4 eV per atom on average, and a compound carries its elements' errors in proportion.", "The states at the Fermi level are averaged over about 0.1 eV.", "A label such as Au1 counts that element's sites, in the structure's order.", "The formation energy is relative to hcp Sc (ferromagnetic in r²SCAN, unlike the real metal; the moments lower that metal by about 40 meV per Sc atom), fcc Cu and fcc Au.", "Our list of phases has no other structure of this formula, so none was compared."], "values": {"formation_energy_eV_per_atom": -0.262, "energy_above_hull_meV_per_atom": 28, "cohesive_energy_eV_per_atom": 3.83, "band_gap_eV": 0.0, "states_at_fermi_level_per_eV_per_atom": 0.28, "unenhanced_sommerfeld_coefficient_mJ_per_K2_per_mol_of_atoms": 0.66, "density_g_per_cm3": 15.85, "volume_Å3_per_atom": 16.65, "magnetic_order": "none", "formation_energy_with_spin_orbit_eV_per_atom": -0.273, "band_gap_with_spin_orbit_eV": 0.0, "states_at_fermi_level_with_spin_orbit_per_eV_per_atom": 0.29, "dimensions_of_bonding": 3, "is_polar": false, "nearest_neighbours_Å": {"Cu–Au": 2.68, "Sc–Au": 2.83}, "neighbours": {"Sc": "12 Au at 2.83 to 2.94 Å [cuboctahedron]", "Cu": "10 Au at 2.68 to 2.94 Å and 2 Cu at 3.00 Å [cuboctahedron]", "Au1": "3 Cu (2 at 2.68 and 1 at 2.79 Å), 8 Au at 2.82 to 3.22 Å and 1 Sc at 2.91 Å", "Au2": "3 Cu (1 at 2.74 and 2 at 2.94 Å), 8 Au at 2.80 to 2.89 Å and 1 Sc at 2.83 Å [cuboctahedron]", "Au3": "3 Cu (1 at 2.70 and 2 at 2.76 Å), 7 Au at 2.82 to 2.98 Å and 2 Sc at 2.94 Å [cuboctahedron]", "Au4": "1 Cu at 2.82 Å, 9 Au at 2.85 to 2.98 Å and 2 Sc at 2.90 Å [cuboctahedron]"}, "shortest_distances_of_other_pairs_Å": {"Sc–Cu": 3.97}, "lowest_mixture_of_other_formulas": [{"formula": "CuAu2", "space_group": "I4/mmm", "share_of_atoms": 0.545, "formation_energy_eV_per_atom": -0.046, "structure_is_from": "Alexandria"}, {"formula": "ScAu4", "space_group": "I4/m", "share_of_atoms": 0.455, "formation_energy_eV_per_atom": -0.582, "structure_is_from": "the Materials Project"}], "energy_above_that_mixture_meV_per_atom": 28}, "structure": {"cell": {"a": 14.518, "b": 4.082, "c": 6.508, "beta": 108.27}, "sites": [["Sc", "2a", 0, 0, 0], ["Cu", "4i", 0.2774, 0, 0.3603], ["Au", "4i", 0.1045, 0, 0.4623], ["Au", "4i", 0.1816, 0, 0.9243], ["Au", "4i", 0.3545, 0, 0.7951], ["Au", "4i", 0.4551, 0, 0.2715]], "relaxed_in": "r²SCAN", "before_relaxation": {"source": "a calculated one from the Alexandria database", "space_group": "C2/m", "cell": {"a": 14.644, "b": 4.131, "c": 6.607, "beta": 108.61}, "sites": [["Sc", "2a", 0, 0, 0], ["Cu", "4i", 0.2772, 0, 0.3598], ["Au", "4i", 0.1036, 0, 0.4627], ["Au", "4i", 0.1815, 0, 0.9245], ["Au", "4i", 0.3545, 0, 0.7943], ["Au", "4i", 0.4554, 0, 0.2705]]}}, "notes_on_the_results": {"notes": ["No lower state came from starting with parallel or opposed spins."]}, "run_times": {"relaxation_and_ground_state": ["The learned potential PET-MAD, first guess at the structure, which DFT may not use (11 atoms): 15 s on 4 vCPUs (AMD EPYC).", "Our DFT code, r²SCAN single point, 5 runs (11 atoms): from 11 s (192 k-points, light settings) to 29 s (200 k-points, light settings) on 4 vCPUs, summing to 77 s.", "Our DFT code, r²SCAN single point, 8 runs: from 9 s (11 atoms, 200 k-points, spin-polarised, light settings) to 54 s (22 atoms, 120 k-points, spin-polarised, light settings) on 16 vCPUs, summing to 3.1 min.", "Our DFT code, r²SCAN relaxation, 2 runs (11 atoms): 13 s (225 k-points, 5 steps) and 13 s (512 k-points, 4 steps) on 16 vCPUs.", "Our DFT code, r²SCAN single point with band energies (11 atoms, 240 k-points, bands at 366 k-points): 28 s on 16 vCPUs (Intel Xeon).", "Our DFT code, r²SCAN single point with density of states (11 atoms, 135 k-points, 1,080-point k-mesh for the density of states): 16 s on 16 vCPUs (Intel Xeon).", "Our DFT code, r²SCAN+SOC single point with density of states (11 atoms, 135 k-points, 1,080-point k-mesh for the density of states): 70 s on 16 vCPUs (Intel Xeon).", "Together these used 93 vCPU-minutes."]}}